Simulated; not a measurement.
{"formula": "Sr3TeS2", "space_group": "P-3m1", "property": "Bader charges", "method": {"name": "r²SCAN+rVV10, with Bader's analysis of the density", "program": "our DFT code", "known_error": "In our tests on over 100 crystals, our DFT code's and VASP's mean charges of an element differed by 0.01 e in the median, and by about 0.3 e at most, in perchlorates, where our DFT code's match a calculation with all the electrons."}, "notes": ["A Bader charge is not an oxidation state: in a salt it's usually smaller, and in an alloy it also counts how the atoms share the space.", "Our own script averages the atoms' charges, and gives any maximum of the density on a bond between two like atoms of a non-metal or metalloid to those atoms.", "The values leave out spin–orbit coupling.", "The remaining notes are on the crystal's structure and ground state.", "The gap in r²SCAN+rVV10 is typically 20 to 30% too narrow, by our tests.", "With spin–orbit coupling a gap in r²SCAN+rVV10 is usually too narrow, so it needn't be nearer the real one than the gap without."], "values": {"mean_charges_e": {"Sr": 1.51, "Te": -1.45, "S": -1.54}, "mean_basin_volumes_Å3": {"Sr": 19.5, "Te": 48.4, "S": 37.3}}, "structure": {"cell": {"a": 4.396, "c": 10.84}, "sites": [["Sr", "1a", 0, 0, 0], ["Sr", "2d", "1/3", "2/3", 0.3116], ["Te", "1b", 0, 0, 0.5], ["S", "2d", "1/3", "2/3", 0.8441]], "relaxed_in": "r²SCAN+rVV10", "starting_structure": "a calculated one from the Open Quantum Materials Database"}, "ground_state": {"method": "r²SCAN+rVV10", "program": "our DFT code", "energy_above_hull_meV_per_atom": 37, "magnetic_order": "none"}, "run_times": {"this_property": ["Our DFT code, r²SCAN+rVV10 single point with Bader charges (6 atoms, 243 k-points): 7 s on 4 vCPUs (AMD EPYC)."]}}